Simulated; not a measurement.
{"formula": "CaAg2O4", "space_group": "I4_1/a", "property": "point defect", "of": {"defect": "La on Ca's site"}, "method": {"name": "HSE06 supercell at one k-point, with the atoms held where r²SCAN left them after a search in PBEsol, and corrected for its size", "program": "VASP 6.6.1, with our DFT code for the band gap and the permittivities, and pydefect 0.10.1 for the correction"}, "notes": ["Charges from +1 to −1 were calculated, in a supercell of 70 atoms whose images lie 10.1 Å apart. There, at one mean-value k-point, away from Γ, VASP relaxed ten defect structures with PBEsol, and then, with r²SCAN, the best at each charge that the defect held. A relaxation stops, often at its first step in the second functional, once it is predicted to gain under 4 meV more in the first or 8 meV in the second, and that gain is counted. One that runs out of steps may have up to 50 meV left. The size correction (after Kumagai and Oba) uses a static permittivity of 10.5 to 13.5 by axis.", "Only the nearest neighbours are listed, so longer bonds may be left out.", "The remaining notes are on the crystal's structure and ground state.", "In our tests on oxides and fluorides of Cu or Ag that is beyond divalent, the gap in r²SCAN was typically 45 to 65% narrower than HSE06's, which may itself be too wide."], "caution": "Some of these results are doubtful; see the notes after them.", "structure": {"origin_choice": 2, "cell": {"a": 5.939, "c": 10.056}, "sites": [["Ag", "8c", 0, 0, 0], ["Ca", "4b", 0, 0.25, 0.625], ["O", "16f", 0.1488, 0.0456, 0.8233]], "relaxed_in": "r²SCAN", "starting_structure": "a calculated one from the Materials Project"}, "values": {"host_band_gap_eV": 2.48, "stable_charges": [1, 0], "further_charges_may_be_stable": true, "transition_levels": [{"charges": "+1/0", "above_valence_band_eV": null, "below_conduction_band_eV": null}]}, "ground_state": {"method": "r²SCAN", "program": "our DFT code", "energy_above_hull_meV_per_atom": 0, "magnetic_order": "none"}, "notes_on_the_results": {"notes": ["VASP then ran HSE06 on two of the defect's structures and on the perfect cell, with the atoms held. Those are the states that were stable in r²SCAN or might become so, with any other spin that lay lowest in PBEsol but that neither of the two could hold, and the hybrid hasn't tested any other charge. The valence-band top is the perfect cell's highest level, moved by r²SCAN's step from its k-point to the true top, and the gap of 2.5 eV is HSE06's by our DFT code.", "A carrier is widely spread in the hybrid. In so small a cell its exchange with itself and the size correction then make its level too deep, so that isn't settled.", "As the Fermi level rises through the gap, the defect's charge goes from +1 to 0. (+1/0) isn't settled, and came out 2.34 eV above the valence-band top and 0.14 eV below the conduction-band bottom. No negative state was found to be stable in the gap (but no starting structure put a second electron into the first one's distortion).", "Counting from the valence-band top, the study from r²SCAN's energies, in the same gap, has (+1/0) at 2.26 eV. That study's energy at a charge of 0 isn't plain r²SCAN's, whose self-interaction tends to spread a carrier. The trapped electron's energy is taken from its orbital, as calculated in the same structure without that carrier. Not all of that study's levels are settled.", "At a charge of +1, it has 8 O at 2.51 Å, where Ca had 8 O at 2.47 to 2.50 Å. At a charge of 0, with one unpaired electron and 42% of the atoms' spin on one Ag, it has 8 O at 2.45 to 2.54 Å, where Ca had 8 O at 2.47 to 2.50 Å.", "At a charge of 0 a carrier has a wide orbital, which in so small a cell gains up to 0.15 eV too much by exchange with itself, so it may be bound that much less.", "Where La has a partly filled d or f shell, its levels are less sure, since its structures and spins come from semilocal functionals, and a hybrid too can misplace such a shell. At a charge of −1 the extra electrons spread widely from each of the search's usual starting structures that settled in PBEsol, whose conduction band lies too low. So four distorted starting structures were relaxed again at a k-point where that band lies 0.23 eV higher. None gave a settled structure with those electrons localised in the gap. A DX centre isn't ruled out.", "HSE06 often makes so wide a gap too narrow, by a few tenths of an eV or, in the widest, by over 2 eV, so levels may lie further from one edge or both than is given, and one just inside the true gap may be missed.", "The remaining notes are on the crystal's structure and ground state.", "Learned potentials relaxed some other structures of this formula and put them higher, and DFT didn't calculate them, so one may still be lower."], "on_the_method": {"known_error": "Twenty donors' levels were 0.13 eV from measured ones on average, but the eight deeper than 0.1 eV were 0.3 off and the worst 1.2."}}, "run_times": {"this_property": ["Our DFT code, r²SCAN single point (14 atoms, 4×4×4 k-mesh): 6 s on 4 vCPUs (Intel Xeon Platinum 8488C).", "Our DFT code, HSE06 single point with band energies (14 atoms, 5×5×5 k-mesh, bands at 2 k-points): 89 s on 16 vCPUs (Intel Xeon).", "Our DFT code, r²SCAN single point with band energies (14 atoms, 5×5×5 k-mesh, bands at 4 k-points): 15 s on 4 vCPUs (Intel Xeon).", "Our DFT code, r²SCAN DFPT Γ-point phonons, permittivity and Born charges with their ground state (14 atoms, 128 k-points, further k-points of its own for the field's response): 41 s on 16 vCPUs (AMD EPYC).", "pydefect, finite-size charge corrections, 14 runs: 2 to 4 s each on 4 vCPUs (AMD EPYC), summing to 43 s.", "Its runs, timed or not, include those on the perfect crystal, and the semilocal search for the defect's structures."]}}